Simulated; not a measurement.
{"material": "amorphous SiO₂/largely crystalline HfO₂ with an oxide layer of 75% Li and 25% Sr", "family": "dipole layers between amorphous silica and largely crystalline hafnia", "design": {"dopant": "Sr", "codopant": "Li", "share": 75}, "added_cations_1e14_per_cm2": {"Li": 5.44, "Sr": 1.81}, "method": "Learned potentials made this structure. NEP89 quenched the two films, and PET-MAD relaxed them, and then, with every mass set to 25 u, melted the middle of the stack at 5000 K, held it at 3200 K for 4.5 ps, cooled it to 1400 K in 9 ps and then to 100 K, and relaxed it. r²SCAN at 500 eV (PAW, Γ point, dipole correction) then relaxed it for up to 12 steps, towards 0.12 eV/Å. Atoms tagged 0 stayed where the potentials put them, and those tagged 2 moved as one body. The undoped stacks' and crystalline oxides' values were calculated beforehand in the DFT code, with the same PAW files. A threshold shift is the vacuum step of a blank, which is the same stack with a layer of HfO₂, less this stack's.", "check_against_measurements": "This method missed its check: for six elements, differences between mean shifts were 0.32 V off, where 0.25 was allowed and predicting no change gives 0.44. That supports a large change's direction, and not its size. The other quantities are unchecked. No measured shift was compared for Li. Measured with Sr alone, in other stacks: the most negative of five caps of unknown dose (Kirsch et al., Applied Physics Letters, 2008), whose shifts were 0.25 to 0.6 V in size (Sivasubramani et al., VLSI Symposium 2007).", "limits": "There is no silicon channel, gate metal or fixed charge, and the layer was put at the interface by hand. The potentials have no explicit long-range electrostatics. PET-MAD's energies favour large dipoles more than r²SCAN's do, so it probably exaggerates differences between layers. The slab's free faces can set its gap. The melt's height is fixed by an assumed volume for each oxide, which the added thickness mostly repeats.", "note": "This is one small glass. Its step scatters from glass to glass by 0.6 to 1.2 V, depending on the layer, so only the mean of many is a prediction. A state's shares are as the DFT code divides it among the atoms, and another division would give other shares.", "zero_of_the_shifts": "The blank only adds HfO₂ to HfO₂, which should shift nothing, yet its vacuum step lies 0.26 ± 0.05 V from that of the stack with no layer, for an unknown cause. So the zero of these shifts is unsure by about that much, and those from the blank were mostly more negative than the measured ones.", "threshold_shift_of_all_cells_V": {"mean": -1.035, "standard_error": 0.076, "cells": 128, "mean_from_the_stack_with_no_layer": -0.77}, "r2SCAN": {"vacuum_step_hafnia_less_silica_eV": -0.143, "slab_gap_eV": 4.21, "highest_filled_state_shares": {"O": 0.95, "Si": 0.0, "Hf": 0.04, "Li": 0.0, "Sr": 0.0}, "lowest_empty_state_shares": {"O": 0.64, "Si": 0.18, "Hf": 0.08, "Li": 0.07, "Sr": 0.03}, "threshold_shift_V": -1.45, "largest_force_left_eV_per_angstrom": 0.088, "dopants": {"Li": {"effective_coordination_number": 2.86, "oxygen_bond_angstrom": 1.888, "share_of_its_oxygens_on_Si": 0.4, "share_of_its_oxygens_on_Hf": 0.67}, "Sr": {"effective_coordination_number": 5.37, "oxygen_bond_angstrom": 2.499, "share_of_its_oxygens_on_Si": 0.38, "share_of_its_oxygens_on_Hf": 0.62}}, "Si_O_Si_bridges": 45, "oxygens_on_one_Si": 6, "O_O_bonds": 0}, "structure_from_the_learned_potentials": {"cell_angstrom": [10.5, 10.5, 28.0], "elements": "O O O Si O O Si O O Si Si Si O O Si Si O Si O Si O Si Si Si O O Si O Si O O O Si Si O O Si O O Si O O Si O O O O O O O O O O Si O Si Si O O Si O O O O O O O O Si O O O O O O O Hf Hf Hf Hf Hf Hf O Hf O Hf O O O O Hf O Hf O O O Hf O O Hf O O O O O O Hf Hf O O O O Hf Hf O O O O O O O O O O Hf O O O O O Hf Hf Hf Hf O Hf O Hf O O O O O Hf O Li Sr O Sr Li Li Li Li O O Li O", "tags": "1001000010000011101111011111001000101000010000101111001100011000011101012112222121111112122211222211221111112121212121112122212122112222121212211111111111111", "positions_angstrom": [[2.06, 10.127, 12.962], [1.394, 6.51, 7.501], [8.62, 4.161, 5.244], [0.531, 6.684, 11.074], [8.257, 10.079, 8.783], [5.277, 7.773, 5.715], [3.845, 8.242, 6.283], [9.301, 0.424, 6.682], [4.872, 8.3, 10.224], [4.896, 7.31, 8.994], [1.675, 0.043, 8.869], [8.517, 4.153, 8.371], [9.757, 8.275, 7.415], [2.667, 0.768, 7.832], [7.438, 0.763, 9.726], [7.536, 2.272, 12.328], [5.868, 2.454, 12.256], [6.628, 7.547, 6.569], [4.317, 5.974, 9.774], [2.995, 0.26, 11.857], [4.2, 2.301, 10.081], [7.113, 7.4, 12.942], [4.367, 3.67, 6.286], [5.583, 9.362, 11.15], [8.58, 7.638, 13.429], [9.864, 5.735, 11.693], [8.382, 5.154, 11.358], [0.667, 8.143, 11.77], [2.022, 5.938, 6.118], [6.277, 7.185, 8.136], [6.124, 10.454, 10.139], [3.202, 4.806, 6.152], [3.911, 0.792, 6.821], [8.727, 9.536, 7.333], [6.707, 2.21, 9.32], [3.847, 7.892, 7.887], [0.918, 8.979, 13.173], [3.892, 2.138, 5.863], [4.679, 3.568, 7.876], [0.535, 7.675, 8.221], [0.061, 2.708, 6.412], [8.234, 3.692, 12.016], [7.195, 4.681, 5.914], [7.486, 8.92, 6.501], [1.434, 8.998, 8.465], [0.747, 5.16, 5.401], [3.111, 4.779, 15.136], [3.81, 9.864, 6.041], [0.002, 7.039, 9.587], [8.117, 1.162, 11.19], [6.822, 8.743, 11.972], [3.314, 1.805, 12.399], [7.202, 4.192, 7.452], [10.064, 4.243, 6.063], [7.154, 6.081, 11.926], [3.554, 5.772, 11.231], [5.148, 2.332, 8.804], [7.341, 6.294, 5.853], [0.371, 0.977, 8.668], [4.396, 2.741, 11.608], [2.302, 0.162, 10.383], [2.702, 7.331, 5.529], [9.688, 4.899, 7.514], [8.979, 2.593, 8.488], [5.714, 4.137, 5.436], [1.939, 5.872, 10.996], [3.974, 4.267, 11.798], [8.259, 4.916, 9.754], [9.943, 1.676, 7.536], [4.44, 10.046, 12.042], [5.21, 1.019, 7.817], [7.978, 1.832, 13.793], [9.96, 0.792, 22.756], [0.895, 9.328, 17.028], [9.975, 1.787, 19.018], [1.211, 3.185, 20.741], [2.963, 4.602, 21.222], [1.211, 1.94, 22.328], [8.216, 7.184, 22.332], [4.442, 6.104, 14.401], [6.463, 4.604, 21.221], [8.252, 2.889, 18.669], [1.112, 4.212, 17.128], [8.119, 8.08, 18.593], [5.975, 4.955, 15.145], [1.342, 2.813, 18.599], [6.495, 9.508, 19.13], [8.222, 8.434, 20.749], [8.336, 4.122, 16.949], [1.212, 5.713, 20.941], [9.963, 9.849, 21.234], [1.214, 8.434, 20.748], [9.99, 5.49, 17.534], [8.352, 6.65, 16.937], [9.966, 8.481, 22.711], [2.962, 8.483, 22.704], [8.212, 1.938, 22.326], [2.96, 3.235, 22.697], [6.238, 7.069, 18.227], [6.619, 5.348, 17.085], [9.961, 3.234, 22.702], [4.711, 0.464, 20.938], [9.923, 7.031, 18.889], [8.238, 9.456, 17.119], [8.295, 1.472, 17.034], [2.904, 9.511, 19.081], [4.603, 8.372, 18.59], [2.812, 5.453, 17.132], [4.714, 5.717, 20.933], [1.069, 1.449, 17.078], [6.46, 3.234, 22.692], [3.91, 7.15, 15.982], [2.96, 9.851, 21.231], [6.547, 0.373, 17.538], [2.967, 6.04, 22.75], [9.874, 4.318, 19.123], [8.214, 0.461, 20.942], [6.634, 4.334, 18.963], [1.294, 7.961, 14.314], [2.874, 4.35, 19.039], [2.962, 0.794, 22.753], [1.05, 6.714, 16.944], [1.21, 0.462, 20.944], [4.709, 3.19, 20.738], [6.462, 9.852, 21.23], [6.53, 1.737, 19.036], [6.464, 6.04, 22.749], [5.339, 1.856, 16.837], [8.218, 3.185, 20.74], [8.214, 5.714, 20.938], [10.015, 0.343, 17.594], [4.762, 2.949, 18.609], [4.71, 1.94, 22.322], [4.715, 7.187, 22.328], [9.963, 6.039, 22.754], [9.964, 4.6, 21.226], [9.96, 9.551, 19.151], [1.214, 7.186, 22.333], [4.689, 4.519, 17.307], [6.465, 8.482, 22.702], [3.125, 1.844, 18.632], [4.713, 8.439, 20.746], [6.46, 0.794, 22.751], [1.21, 8.156, 18.612], [10.099, 9.856, 13.525], [2.144, 8.061, 15.844], [9.641, 8.142, 15.383], [5.016, 9.582, 17.02], [4.448, 2.839, 14.955], [5.237, 8.489, 15.549], [8.066, 2.684, 15.522], [8.809, 9.188, 12.376], [9.644, 1.045, 13.624], [6.005, 7.492, 14.114], [3.964, 6.662, 12.493], [2.62, 0.322, 17.669], [3.046, 7.053, 18.489]]}, "structure_after_r2SCAN": {"cell_angstrom": [10.5, 10.5, 28.0], "elements": "O O O Si O O Si O O Si Si Si O O Si Si O Si O Si O Si Si Si O O Si O Si O O O Si Si O O Si O O Si O O Si O O O O O O O O O O Si O Si Si O O Si O O O O O O O O Si O O O O O O O Hf Hf Hf Hf Hf Hf O Hf O Hf O O O O Hf O Hf O O O Hf O O Hf O O O O O O Hf Hf O O O O Hf Hf O O O O O O O O O O Hf O O O O O Hf Hf Hf Hf O Hf O Hf O O O O O Hf O Li Sr O Sr Li Li Li Li O O Li O", "tags": "1001000010000011101111011111001000101000010000101111001100011000011101012112222121111112122211222211221111112121212121112122212122112222121212211111111111111", "positions_angstrom": [[1.963, 10.1, 12.943], [1.394, 6.51, 7.501], [8.62, 4.161, 5.244], [0.492, 6.681, 11.077], [8.257, 10.079, 8.783], [5.277, 7.773, 5.715], [3.845, 8.242, 6.283], [9.301, 0.424, 6.682], [4.905, 8.311, 10.208], [4.896, 7.31, 8.994], [1.675, 0.043, 8.869], [8.517, 4.153, 8.371], [9.757, 8.275, 7.415], [2.667, 0.768, 7.832], [7.443, 0.752, 9.739], [7.539, 2.214, 12.316], [5.859, 2.402, 12.209], [6.628, 7.547, 6.569], [4.297, 5.982, 9.765], [2.95, 0.204, 11.865], [4.18, 2.245, 10.054], [7.053, 7.257, 12.943], [4.367, 3.67, 6.286], [5.575, 9.327, 11.214], [8.538, 7.441, 13.399], [9.852, 5.679, 11.67], [8.362, 5.093, 11.372], [0.529, 8.142, 11.791], [2.022, 5.938, 6.118], [6.277, 7.185, 8.136], [6.16, 10.45, 10.257], [3.202, 4.806, 6.152], [3.911, 0.792, 6.821], [8.727, 9.536, 7.333], [6.7, 2.19, 9.312], [3.847, 7.892, 7.887], [0.928, 8.867, 13.238], [3.892, 2.138, 5.863], [4.679, 3.568, 7.876], [0.535, 7.675, 8.221], [0.061, 2.708, 6.412], [8.216, 3.667, 12.112], [7.195, 4.681, 5.914], [7.486, 8.92, 6.501], [1.434, 8.998, 8.465], [0.747, 5.16, 5.401], [3.209, 4.259, 14.969], [3.81, 9.864, 6.041], [-0.007, 7.035, 9.579], [8.18, 1.203, 11.139], [6.751, 8.68, 12.097], [3.308, 1.741, 12.377], [7.202, 4.192, 7.452], [10.064, 4.243, 6.063], [7.097, 6.026, 11.826], [3.539, 5.745, 11.223], [5.148, 2.332, 8.804], [7.341, 6.294, 5.853], [0.371, 0.977, 8.668], [4.373, 2.689, 11.579], [2.29, 0.13, 10.379], [2.702, 7.331, 5.529], [9.688, 4.899, 7.514], [8.979, 2.593, 8.488], [5.714, 4.137, 5.436], [1.928, 5.92, 11.003], [3.932, 4.211, 11.726], [8.245, 4.848, 9.773], [9.943, 1.676, 7.536], [4.378, 9.961, 12.078], [5.21, 1.019, 7.817], [7.893, 1.617, 13.747], [10.011, -0.056, 22.616], [0.969, 8.568, 16.939], [10.025, 0.975, 18.894], [1.261, 2.338, 20.6], [3.014, 3.755, 21.081], [1.261, 1.092, 22.188], [8.267, 6.337, 22.191], [4.499, 5.669, 14.327], [6.513, 3.756, 21.08], [8.305, 2.108, 18.539], [1.19, 3.457, 16.999], [8.198, 7.328, 18.461], [6.043, 4.52, 15.02], [1.408, 2.016, 18.447], [6.557, 8.702, 18.982], [8.273, 7.586, 20.608], [8.364, 3.396, 16.837], [1.263, 4.865, 20.801], [10.014, 9.001, 21.094], [1.265, 7.587, 20.608], [10.039, 4.713, 17.417], [8.423, 5.923, 16.83], [10.017, 7.633, 22.57], [3.013, 7.635, 22.564], [8.262, 1.09, 22.186], [3.011, 2.387, 22.556], [6.276, 6.305, 18.108], [6.665, 4.65, 16.983], [10.012, 2.386, 22.561], [4.762, -0.383, 20.797], [9.997, 6.21, 18.78], [8.3, 8.71, 16.982], [8.366, 0.733, 16.888], [2.939, 8.701, 18.949], [4.636, 7.599, 18.44], [2.858, 4.707, 17.0], [4.764, 4.869, 20.793], [1.101, 0.695, 16.921], [6.51, 2.386, 22.552], [3.934, 6.603, 15.947], [3.011, 9.003, 21.09], [6.616, -0.386, 17.417], [3.018, 5.192, 22.609], [9.94, 3.494, 18.974], [8.265, -0.387, 20.802], [6.665, 3.536, 18.83], [1.462, 7.73, 14.187], [2.96, 3.525, 18.886], [3.012, -0.053, 22.612], [1.087, 5.961, 16.763], [1.26, -0.385, 20.803], [4.76, 2.343, 20.597], [6.512, 9.004, 21.089], [6.584, 0.934, 18.916], [6.514, 5.193, 22.608], [5.534, 1.186, 16.649], [8.268, 2.337, 20.6], [8.265, 4.866, 20.797], [10.064, -0.422, 17.457], [4.821, 2.175, 18.45], [4.761, 1.092, 22.182], [4.766, 6.339, 22.187], [10.013, 5.191, 22.613], [10.014, 3.752, 21.085], [9.976, 8.726, 19.0], [1.264, 6.338, 22.192], [4.741, 3.744, 17.11], [6.515, 7.635, 22.561], [3.205, 1.046, 18.42], [4.764, 7.591, 20.605], [6.51, -0.054, 22.61], [1.264, 7.356, 18.494], [10.103, 9.618, 13.785], [2.168, 7.435, 15.772], [9.771, 7.412, 15.298], [4.982, 8.965, 16.972], [4.666, 2.353, 14.841], [5.025, 8.104, 15.402], [7.926, 2.031, 15.559], [8.864, 9.015, 12.518], [9.574, 0.801, 13.895], [5.988, 7.17, 14.135], [4.0, 6.551, 12.512], [2.675, -0.49, 17.484], [3.081, 6.24, 18.391]]}, "run_times": ["melt and quench of 2 cells with the learned potential PET-MAD, 64 runs (157 atoms): 3,216 to 5,076 s each on 4 vCPUs (AMD EPYC).", "r²SCAN relaxation, 128 runs (157 atoms): 80 to 782 s each on 16 vCPUs (AMD EPYC, Intel Xeon).", "HSE06 single point, 4 runs (157 atoms): 375 to 654 s each on 16 vCPUs (AMD EPYC)."]}